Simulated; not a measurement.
{"formula": "YPd5Al2", "space_group": "I4/mmm", "property": "dilute substitutional solute", "of": {"solute": "Sc"}, "method": {"name": "r²SCAN supercell, relaxed in a fixed cell and corrected for its strain", "program": "dft", "known_error": "In pure non-magnetic metals, plain r²SCAN missed 22 measured heats of solution by 0.13 eV on average and up to 0.5, 32 changes of volume by 0.6 Å³ and up to 3.8, with transition metals' the worst, and 18 bindings with a vacancy by 0.07 eV and up to 0.2, and all three heats at saturation were 0.3 to 0.7 eV too high; no compound was checked."}, "notes": ["One atom of Sc took the place of one of Y or Al or Pd in a supercell of 72 atoms that repeats every 11.5 Å, and the atoms were relaxed in the fixed cell. Each of four unlike sites was calculated.", "An element's sites are numbered in the order in which the structure lists them."], "values": {"replaces": "Y", "heat_of_solution_from_its_element_eV": -2.05, "chemical_potential_of_the_replaced_atom_for_that_heat_from_its_element_eV": -2.23, "heat_of_solution_at_saturation_eV": 0.08, "change_of_volume_Å3_per_solute_atom": -5.7}, "structure": {"cell": {"a": 4.111, "c": 14.871}, "sites": [["Y", "2a", 0, 0, 0], ["Pd", "2b", 0, 0, 0.5], ["Pd", "8g", 0, 0.5, 0.1448], ["Al", "4e", 0, 0, 0.2533]], "relaxed_in": "r²SCAN", "starting_structure": "a calculated one from the Materials Project"}, "ground_state": {"method": "r²SCAN", "program": "dft", "energy_above_hull_meV_per_atom": 0, "magnetic_order": "none"}, "notes_on_the_results": {"notes": ["Its heat of solution on Y is −2.05 eV, counted from hcp Sc (space group P6_3/mmc, ferromagnetic in r²SCAN, unlike the real metal; the moments lower that metal by about 40 meV per Sc atom), so dissolving it gives off heat. That is for the growth of the host that favours the solute most, with a chemical potential, counted from the element at 0 K, of −2.23 eV for Y, in equilibrium with solid Pd₂Al from the Materials Project and solid Y₈Pd₂₄Al (structure by analogy). The heat would be −1.26 eV on Al, 0.05 eV on Pd1 and 0.38 eV on Pd2, in the growth that favours each. So those differences needn't be site preferences. The Sc prefers the site of Y to that of Al by 0.78 eV where the host is grown poorest in Y or Al, and the site of Y to that of Al by 0.35 eV where it is poorest in Pd. At saturation the heat on Y is 0.08 eV, with chemical potentials, counted from the elements at 0 K, of −2.12 eV for Sc and −2.23 eV for Y, in equilibrium with solid ScPd₅Al₂ (structure by analogy). That heat depends on how stable solid ScPd₅Al₂ really is, for which only a predicted structure was used. The higher the heat at saturation, the less dissolves.", "With the Sc on Y, relaxing moves the nearest atoms: 12 Pd by 0.05 Å inwards. The Sc stays on the site, and as nearest neighbours has 12 Pd at 2.85 to 2.94 Å. By the cell's stress and the host's bulk modulus, each atom of Sc would shrink the crystal by 5.7 Å³, or 36% of a mean atom's volume. The Sc has next to no moment.", "On Al the Sc would change the volume by +7.1 Å³, and has 8 Pd at 2.65 Å and 4 Al at 2.95 Å. On Pd1 it would change the volume by +7.9 Å³, and has 8 Pd at 2.92 Å and 4 Y at 3.13 Å. On Pd2 it would change the volume by +9.8 Å³, and has 7 Pd at 2.78 to 3.30 Å, 4 Al at 2.83 to 2.87 Å and 2 Y at 3.06 Å.", "No site between the atoms was calculated. Each cell was relaxed again after the Sc had been pushed 0.3 Å off its place, so that no symmetry could hold it. That gained no more than 0.02 eV. A lower form may still have been missed. Zero-point motion and the entropy of vibrations are left out."]}, "run_times": {"this_property": ["Choice of a supercell: 2 s on 16 vCPUs (Intel Xeon).", "r²SCAN single point, 3 runs (8 atoms, 1,125 k-points): 14 to 25 s each on 4 vCPUs, summing to 55 s.", "r²SCAN single point, 8 runs (72 atoms): from 27 s (16 k-points, spin-polarised) to 3.4 min (5×5×5 k-mesh) on 16 vCPUs, summing to 11 min.", "r²SCAN relaxation in a fixed cell, 12 runs (72 atoms, 16 k-points): from 19 s (3 steps) to 2.0 min (5 steps) on 16 vCPUs, summing to 11 min.", "Together these used 5.8 vCPU-hours.", "Its runs, timed or not, include those on the perfect crystal, but not any shared ones behind its elements' energies and its competing phases."]}}